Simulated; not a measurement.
{"formula": "Ca4(CN2)N2", "space_group": "Pnma", "property": "Seebeck coefficient against doping and temperature", "of": {"carriers": "holes"}, "method": {"name": "Boltzmann equation at a constant relaxation time, on HSE06's bands with spin–orbit coupling, as our own script fitted them to its levels and r²SCAN's", "program": "The DFT code and BoltzTraP2 26.3.1", "known_error": "In our only tests with gaps over 1 eV in r²SCAN, on three oxides and TiCoSb, whose gaps reach 2.2 eV, it fell short of all 14 measured coefficients, typically by a third. Our checks add no k-points between the lines that a note describes, so a value can occasionally be off by several times what they show, above all where many bands cross near an edge, as in a supercell."}, "notes": ["Each mass is that of one parabolic band with as many holes and the same conductivity or Seebeck coefficient.", "While one sign of carrier conducts, the coefficient depends on how the relaxation time changes with energy, and not on its length. The second set of values has scattering in proportion to the density of states, which in doped crystals missed measurements by more, nearly always falling short, and sometimes had the wrong sign.", "Doping only moves the Fermi level in the static crystal's bands, which is crude at 10²¹ per cm³. Phonon drag and polarons are left out, and whether the crystal can be so doped or so heated isn't calculated.", "The remaining notes are on the crystal's structure and ground state.", "The gap in r²SCAN is typically 20 to 30% too narrow, by our tests."], "caution": "Some of these results are doubtful; see the notes after them.", "values": {"net_doping_per_cm3": [1e+18, 1e+19, 1e+20, 1e+21], "seebeck_coefficient_microvolt_per_K": {"300 K": [704, 506, 308, 112], "600 K": [757, 558, 360, 161], "900 K": [795, 596, 398, 200]}, "seebeck_coefficient_with_scattering_by_density_of_states_microvolt_per_K": {"300 K": [697, 498, 299, 94], "600 K": [736, 537, 338, 134], "900 K": [767, 568, 370, 168]}, "seebeck_coefficient_by_axis_microvolt_per_K": {"a": {"300 K": [718, 520, 325, 167], "600 K": [850, 652, 455, 264], "900 K": [879, 680, 482, 282]}, "b": {"300 K": [705, 506, 308, 111], "600 K": [752, 554, 355, 154], "900 K": [786, 588, 390, 191]}, "c": {"300 K": [684, 486, 291, 120], "600 K": [790, 591, 394, null], "900 K": [null, null, null, null]}}, "conductivity_over_relaxation_time_1e18_per_ohm_m_s": {"300 K": [0.0076, 0.076, 0.75, 7.0], "600 K": [0.0057, 0.057, 0.57, 5.0], "900 K": [0.0039, 0.039, 0.38, 3.4]}, "conductivity_over_relaxation_time_by_axis_1e18_per_ohm_m_s": {"a": {"300 K": [0.00053, 0.0053, 0.052, 0.5], "600 K": [0.00066, 0.0066, 0.066, 0.71], "900 K": [0.00069, 0.0069, 0.069, 0.7]}, "b": {"300 K": [0.022, 0.22, 2.1, 20], "600 K": [0.016, 0.16, 1.6, 14], "900 K": [0.011, 0.11, 1.0, 9.2]}, "c": {"300 K": [0.00067, 0.0067, 0.064, 0.56], "600 K": [0.00052, 0.0052, 0.051, null], "900 K": [null, null, null, null]}}, "fermi_level_below_the_valence_band_top_eV": {"300 K": [-0.16, -0.1, -0.04, 0.04], "600 K": [-0.37, -0.25, -0.13, 0.01], "900 K": [-0.6, -0.42, -0.24, -0.05]}, "conductivity_mass_in_electron_masses": {"300 K": [3.7, 3.7, 3.7, 4.0], "600 K": [4.9, 4.9, 5.0, 5.6], "900 K": [7.2, 7.2, 7.3, 8.2]}, "seebeck_mass_in_electron_masses": {"300 K": [5.1, 5.1, 5.0, 4.2], "600 K": [3.8, 3.8, 3.8, 3.4], "900 K": [3.4, 3.4, 3.4, 3.2]}, "highest_power_factor_over_relaxation_time_1e10_W_per_m_K2_s": {"300 K": 11, "600 K": 14, "900 K": 14}, "doping_at_that_power_factor_per_cm3": {"300 K": 5e+20, "600 K": 7e+20, "900 K": 1e+21}, "seebeck_coefficient_at_that_power_factor_microvolt_per_K": {"300 K": 176, "600 K": 191, "900 K": 200}, "gap_of_these_bands_eV": 2.79}, "structure": {"cell": {"a": 11.414, "b": 3.555, "c": 13.841}, "sites": [["Ca", "4c", 0.1133, 0.25, 0.1718], ["Ca", "4c", 0.1403, 0.25, 0.7605], ["Ca", "4c", 0.3764, 0.25, 0.8845], ["Ca", "4c", 0.3797, 0.25, 0.46], ["C", "4c", 0.3603, 0.25, 0.0873], ["N", "4c", 0.2332, 0.25, 0.3154], ["N", "4c", 0.2672, 0.25, 0.0423], ["N", "4c", 0.4543, 0.25, 0.1318], ["N", "4c", 0.5003, 0.25, 0.6167]], "relaxed_in": "r²SCAN", "starting_structure": "a calculated one from the Materials Project"}, "ground_state": {"method": "r²SCAN", "program": "dft", "energy_above_hull_meV_per_atom": 0, "magnetic_order": "none"}, "notes_on_the_results": {"notes": ["The bands are r²SCAN's, corrected by a fit to HSE06's own levels at 36 k-points. Near the edges the fit misses a point that is left out of it by about 5 meV, on average.", "The bands have a gap of 2.79 eV, against a gap of 2.15 eV in r²SCAN with spin–orbit coupling.", "The sums count the calculated bands' states within 1.2 eV of the band edges, with BoltzTraP2's limit on the Fermi function's argument (fd._FD_XMAX) set to 60. For the second set, our script finds the mean squared velocity at each energy in bins of 0.005 meV, on up to eight randomly shifted k-meshes.", "BoltzTraP2 interpolated the bands from 324 k-points that symmetry leaves distinct, and misses further points near the edges by about 1 meV. The crystal's lattice planes lie up to 13.8 Å apart, so each k-point near a band edge was put on a line of 16 across the zone, at right angles to those planes. As a check, the sums were repeated with lines of half as many, and with a Fourier series that is smoother from one line to the next, each time with other random shifts. That changes the given tables of Seebeck coefficients and conductivities by 5% or less, with a coefficient's size taken as at least 86 μV/K and at most 500. Any that it changes by over 5%, or doesn't give, is null, as is an axis's coefficient wherever its conductivity is. So is any mass or power factor that rests on one, or itself changes by over 10%, or whose best doping isn't settled.", "The values without an axis are for grains of all orientations side by side. It can conduct under 5% as well along a and along c as it does at best, so the coefficient there is of little use.", "The highest power factor is sought among the dopings of 10¹⁷ to 10²¹ per cm³ that give the coefficient the carriers' own sign, and leave the Fermi level within 0.5 eV of the gap. At 900 K it is still rising at one of those limits."]}, "run_times": {"this_property": ["r²SCAN+SOC single point with band energies, 4 runs (36 atoms, 20 k-points): from 45 s (bands at 6 k-points) to 2.0 min (bands at 46 k-points) on 16 vCPUs (Intel Xeon), summing to 5.2 min.", "Gaussian-process model of a hybrid's correction to the bands, 3 runs: 2 s each on 4 vCPUs (AMD EPYC), summing to 6 s.", "HSE06+SOC single point with band energies, 5 runs (36 atoms, 10 k-points, bands at 6 k-points, light settings): 2.3 to 3.5 min each on 32 vCPUs (Intel Xeon), summing to 15 min.", "r²SCAN+SOC single point with band energies, 5 runs (36 atoms, 20 k-points, bands at 51 k-points): 2.0 to 4.0 min each on 16 vCPUs (Intel Xeon), summing to 16 min.", "BoltzTraP2, band interpolation and Boltzmann transport, 3 runs (36 atoms, 30 bands): from 12 s (175 irreducible k-points) to 22 s (324 irreducible k-points) on 4 vCPUs (AMD EPYC), summing to 53 s.", "Together these used 14 vCPU-hours."]}}